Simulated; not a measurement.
{"step": "CH3NC(CH2)NCH3* → CH3NCNCH3* + CH2*", "covered_by": "Si*, 18 in the cell, or 16.1 a nm²", "face": "CoSi₂(111)", "about": "Part of a network of reactions for the thermal atomic layer deposition of CoSi2 on itself. The slab was cut from the crystal at rev-vdW-DF2's lattice (a = 5.349 Å), and is 10.7 Å thick, with its lowest 50% of atoms held and Si outermost. In rev-vdW-DF2 it had the lowest surface energy of 18 endings of 9 low-index faces that aren't polar, each in its smallest cell, at chemical potentials midway between those of the film's equilibria with its two neighbouring solids. In rev-vdW-DF2's tests of this slab with Cl, CO and an adatom, a finer k-mesh than the energies' moved an energy of adsorption by up to 0.02 eV (1.6%), a wider cell (where the site was the same) by 0.01 eV (1.2%), and more held layers by 0.09 eV (7.5%), where the percentages are of those energies' mean size.", "method": "Plane-wave PAW DFT in our DFT code. rev-vdW-DF2 made the structures and vibrations, from starts that learned potentials proposed, and r²SCAN+rVV10, optB88-vdW and RPBE are single points on those structures. optB88-vdW is close kin to rev-vdW-DF2, so their agreement shows little. RPBE has no dispersion, so it binds large fragments too weakly, to the slab and to each other. A star marks what is adsorbed. Energies are electronic, with no zero-point energy unless they say so. PET-MAD ran with D3 dispersion. The slab is Co36Si72, with its lowest 54 atoms held, in a cell of 1.12 nm² by 30 Å, with a dipole correction. Its k-mesh is 2×2 shifted for structures and 3×3 shifted for energies, which are extrapolated from a Gaussian smearing of 0.2 eV. Each energy had a search for lower electronic states. rev-vdW-DF2's also tested for a magnet, and the other methods have spin only where it found one. In a bond or a structure the slab's atoms are marked (s) and the layer's (l), and z is from the slab's highest atom under the layer alone. Atoms count as bonded within 1.22 times the sum of their covalent radii plus 0.1 Å, and hollows of different stacking aren't told apart. Wavenumbers are with the slab held still, so by the reduced mass the stretch of a bond to one of its atoms is too low, by up to about half where that atom is much the lighter. The layer is held still too, so the stretch of a heavy atom's bond to one of its light atoms can be several times too low. The layer serves as the surface. Its atoms stay near their places in the lowest arrangement found in which all touch the slab, and none of the slab's moves by over about 1.8 Å. Each energy is taken against that layer alone. Whatever the equation names is added to the whole layer. Whether such a layer would form, or last at a process's temperature, isn't tested here. Each reactant and product is at its lowest found, in a cell of its own with the whole layer.", "the_layer_alone_in_rev-vdW-DF2": {"copies_by_their_bonds": {"Si to 1 Si": 9, "Si to 1 Co and 3 Si": 9}, "contacts_of_bonding_length_between_copies": {"Si–Si": 27}}, "search": "The learned potential PET-MAD began 18 scans and 40 guesses with the bonds half made, and refined the lowest. DFT tried 3 of its lowest paths, and a lower one may exist. Moves between sites are taken to be faster than the step.", "known_errors": ["Against 15 barriers of small molecules on Ru, Rh, Ir and NiAl, derived from measurements (three are those of functionals that match molecular beams, one of them RPBE), the mean absolute error was 0.41 eV (46% of the mean size) in rev-vdW-DF2, 0.50 (55%) in r²SCAN+rVV10, 0.35 (39%) in optB88-vdW and 0.16 (18%) in RPBE. On average rev-vdW-DF2 put the 7 from the gas 0.56 eV (77%) too low, the 5 splittings on the surface 0.29 eV (31%) too low and the 3 recombinations 0.28 eV (22%) too high. In rev-vdW-DF2, 29 differences between them of over 0.2 eV (0.87 on average) were 58% off, and 86% had the right sign. So rev-vdW-DF2 missed our pass mark (0.2 eV and 25%, with differences under 50% off and 85% right in sign). RPBE met it. Trends between faces are barely tested. No measured case had a halogen, a precursor or a large ligand, or was on Mo or a silicide.", "That check is of clean faces. Among spectators only two values were checked, water's binding among O on Ru and CO's barrier to burning among O on Rh (with 0.44 of a layer, against the measured 0.5), and the mean absolute error was 0.18 eV (20% of the mean size) in rev-vdW-DF2, 0.33 (37%) in r²SCAN+rVV10, 0.18 (21%) in optB88-vdW and 0.27 (30%) in RPBE. These are too few for a pass.", "A lower arrangement may exist. A fragment that is no step's reactant has seldom had such a start.", "Of 161 random states and tops on covered faces, a search twice as long from another seed found one lower by over 0.1 eV for 29 (18%), by 1.12 eV at most, and only a higher one for 25. It found one for 1 of the 2 that had none.", "In 14 random cases with no spin in the narrower cells, VASP's r²SCAN+rVV10 gave the saddles' heights over their two ends within 0.008 eV of this program's on average (1.0% of their mean size), and 0.04 eV at worst."], "outcome": "The top is a saddle that was converged on DFT's forces, with a negative curvature along its mode. DFT relaxations from its two sides gave the structures before and after it. Those could stop at 0.05 eV/Å, so either may be a shelf and no true minimum.", "top_above_the_reactants_eV": {"covered": {"rev-vdW-DF2": 1.94, "r²SCAN+rVV10": 2.15, "optB88-vdW": 1.89, "RPBE": 1.86, "range": "0.29 eV, 15% of their mean size (0.26 eV without RPBE)"}}, "top_above_the_products_eV": {"covered": {"rev-vdW-DF2": 0.82, "r²SCAN+rVV10": 0.98, "optB88-vdW": 0.78, "RPBE": 1.05, "range": "0.27 eV, 30% of their mean size (0.20 eV without RPBE)"}}, "reaction_energy_eV": {"covered": {"rev-vdW-DF2": 1.13, "r²SCAN+rVV10": 1.18, "optB88-vdW": 1.11, "RPBE": 0.81, "range": "0.37 eV, 35% of their mean size (0.07 eV without RPBE)", "signs": "agree"}, "clean": {"rev-vdW-DF2": 0.06, "r²SCAN+rVV10": -0.07, "optB88-vdW": 0.13, "RPBE": -0.19}}, "rates": {"about": "By transition-state theory, at kT/h over the highest in free energy of the top and the two sides, with no tunnelling, diffusion or count of equivalent paths. Where two fragments meet, a constant is per site, and is to be multiplied by both coverages. The adsorbate's atoms vibrate harmonically on a rigid slab, with imaginary modes and those under 50 cm⁻¹ raised to that, which understates the entropy of what is loosely bound. They leave out the layer's own vibrations and the entropy of its arrangements.", "°C": [200, 300, 400], "forward": {"rev-vdW-DF2_zero_point_change_to_the_top_eV": -0.12, "rev-vdW-DF2_prefactor_over_the_top_at_300_°C_per_s": "3.4e+13", "log10_rate_constant_per_s": {"rev-vdW-DF2": [-6.0, -2.5, 0.0], "r²SCAN+rVV10": [-8.2, -4.3, -1.6], "optB88-vdW": [-5.4, -2.0, 0.4], "RPBE": [-5.1, -1.8, 0.6], "range": [3.1, 2.5, 2.2], "range_without_RPBE": [2.8, 2.3, 2.0]}}, "backward": {"rev-vdW-DF2_zero_point_change_to_the_top_eV": -0.05, "rev-vdW-DF2_prefactor_over_the_top_at_300_°C_per_s": "5.4e+12", "log10_rate_constant_per_s": {"rev-vdW-DF2": [4.5, 6.0, 7.0], "r²SCAN+rVV10": [2.8, 4.6, 5.8], "optB88-vdW": [4.8, 6.3, 7.3], "RPBE": [2.0, 3.9, 5.3], "range": [2.8, 2.4, 2.0], "range_without_RPBE": [2.0, 1.7, 1.5]}}}, "in_rev-vdW-DF2": {"apart": {"CH3NC(CH2)NCH3*": "C to 1 Si; N to 1 Si (×2)", "CH2*": "C to 2 Si", "CH3NCNCH3*": "C to 1 Si; N to 1 Si"}, "along_the_path": {"before": {"eV_against_the_top_on_the_structures_mesh": -1.16, "parting_C1–C4_Å": 1.51, "bonded": "C to 1 Si (×2); N to 1 Si (×2)"}, "top": {"eV_against_the_top_on_the_structures_mesh": 0.0, "parting_C1–C4_Å": 2.54, "bonded": "C to 1 Si (×2); N to 1 Si (×2)"}, "after": {"eV_against_the_top_on_the_structures_mesh": -0.95, "parting_C1–C4_Å": 3.28, "bonded": "C to 2 Si; C to 1 Si; N to 1 Si (×2)"}}, "at_the_top": {"bonds_to_the_slab_Å": {"C1–Si(l)": [1.79], "C4–Si(l)": [1.92], "N5–Si(l)": [1.81], "N10–Si(l)": [1.81]}, "own_bonds_Å": {"C4–N5": 1.38, "N5–C6": 1.47, "C4–N10": 1.38, "N10–C11": 1.47}, "bader_charge_e": -2.66, "bader_charges_e": {"C1": -0.94, "C4": 0.23, "N5": -1.4, "C6": 0.33, "N10": -1.4, "C11": 0.33}, "work_function_eV": {"the_layer_alone": 5.13, "with_it": 4.28}, "wavenumbers_cm-1": "123i 61 103 126 139 156 214 227 247 256 260 358 368 491 518 568 657 670 754 877 969 1080 1084 1130 1158 1178 1269 1301 1402 1403 1426 1439 1440 1459 2919 2929 2983 2992 3012 3014 3026 3127", "structure_Å": "C1 0.00 0.00 4.44; H2 -0.94 -0.23 4.96; H3 0.92 -0.30 4.95; C4 0.02 2.50 3.94; N5 -1.23 3.05 4.19; C6 -1.59 3.83 5.37; H7 -2.69 3.93 5.39; H8 -1.27 3.30 6.27; H9 -1.16 4.84 5.37; N10 1.26 3.05 4.19; C11 1.62 3.84 5.37; H12 1.16 4.84 5.37; H13 1.31 3.30 6.28; H14 2.71 3.96 5.39; Si(l) 0.02 0.89 2.89; Si(l) -1.86 3.36 2.52; Si(l) 1.90 3.36 2.53"}}, "notes": ["On the clean face's lowest proposed path DFT found no saddle, as it only falls towards the products, so there is no top to compare."], "notes_on_the_results": {"doubts": ["The top moves an atom of the slab or the layer by 1.07 Å, so it doesn't simply lie on the face as that was cut."]}, "run_times": ["a search for a fragment's layers with the learned potential PET-MAD (134 atoms): 4,875 s on 16 vCPUs (AMD EPYC).", "anneals by molecular dynamics, and relaxations with a learned potential, and not DFT (126 atoms): 145 s on one shared H100.", "relaxations with a learned potential, and not DFT (126 atoms): 2 s on one shared H100.", "rev-vdW-DF2 relaxation of a slab in our DFT code, 3 runs (126 atoms): 55 to 119 s each on 16 vCPUs (AMD EPYC, Intel Xeon).", "rev-vdW-DF2 single point on a slab in our DFT code, with a search for lower electronic states, 4 runs (126 to 140 atoms): 33 to 470 s each on 16 vCPUs (AMD EPYC).", "a search for a fragment's poses with the learned potential PET-MAD (140 atoms): 1,106 s on 16 vCPUs (AMD EPYC).", "a search for a step's saddles with the learned potential PET-MAD (140 atoms): 1,896 s on 16 vCPUs (AMD EPYC).", "rev-vdW-DF2 search for a saddle and its ends in our DFT code, with the learned potential PET-MAD choosing the steps (140 atoms): 2,501 s on 16 vCPUs (Intel Xeon).", "r²SCAN+rVV10 single point on a slab in our DFT code, with a search for lower electronic states, 2 runs (126 to 140 atoms): 220 to 427 s each on 16 vCPUs (AMD EPYC, Intel Xeon).", "optB88-vdW single point on a slab in our DFT code, with a search for lower electronic states, 2 runs (126 to 140 atoms): 64 to 118 s each on 16 vCPUs (AMD EPYC).", "RPBE single point on a slab in our DFT code, with a search for lower electronic states, 2 runs (126 to 140 atoms): 47 to 60 s each on 16 vCPUs (AMD EPYC).", "rev-vdW-DF2 force constants of an adsorbate by finite differences in our DFT code, 3 runs (140 atoms): 606 to 731 s each on 16 vCPUs (AMD EPYC)."]}